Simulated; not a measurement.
{"material": "amorphous Sb₃₈Se₆₂", "nominal_atomic_percent": {"Sb": 38.0, "Se": 62.0}, "how_its_cells_were_made": "A learned potential (a NEP) cooled 6 melts of about 100 atoms (starting temperature 1200 K) at 0.7 to 2.1 K/ps, under 0.3 GPa, and another, PET-MAD, annealed them. VASP, in r²SCAN+rVV10 without spin, then relaxed each glass's atoms and volume at 0 K. The melts were cooled under a load, which was chosen to bring six trial glasses near their measured densities. So fast a quench leaves more disorder than a real glass has, and the composition may really crystallise or unmix.", "cell": "Number 5 of 6. One cell's values scatter about the glass's.", "atoms_in_the_cell": {"Sb": 38, "Se": 62}, "structure": {"method": "A learned potential's quench, last relaxed in r²SCAN+rVV10 by our DFT code.", "cubic_cell_side_angstrom": 14.394, "positions_angstrom": {"Sb": [[3.82, 14.28, 9.85], [3.23, 3.45, 6.18], [14.06, 3.5, 0.56], [0.31, 13.62, 7.89], [13.3, 3.23, 11.29], [3.48, 0.33, 0.45], [13.76, 3.27, 6.16], [0.2, 13.56, 2.77], [1.18, 6.91, 6.73], [7.14, 8.7, 1.07], [3.53, 11.21, 2.13], [1.69, 8.01, 10.45], [13.91, 6.41, 3.12], [10.41, 1.35, 6.68], [11.0, 1.31, 2.53], [3.64, 3.85, 2.26], [7.65, 0.72, 1.07], [7.22, 12.03, 4.05], [5.46, 4.85, 13.19], [10.89, 12.3, 5.06], [7.0, 4.85, 3.59], [10.14, 8.17, 3.42], [7.4, 0.15, 11.52], [0.33, 13.93, 11.64], [3.94, 7.38, 3.75], [5.5, 8.12, 9.98], [3.74, 13.8, 5.74], [10.94, 14.19, 13.41], [8.46, 4.07, 10.54], [3.07, 4.43, 9.82], [14.06, 10.08, 3.99], [8.12, 10.52, 8.31], [13.52, 7.0, 13.26], [8.93, 6.4, 6.81], [7.35, 13.92, 7.36], [3.18, 8.59, 13.9], [9.32, 7.85, 10.79], [11.3, 11.31, 11.11]], "Se": [[3.65, 9.82, 10.56], [10.98, 9.05, 12.39], [12.33, 8.2, 2.01], [10.98, 5.02, 7.75], [9.17, 12.46, 12.35], [1.67, 12.68, 0.67], [3.22, 6.03, 11.88], [7.41, 5.77, 8.83], [13.2, 7.07, 5.58], [4.82, 2.62, 4.26], [3.57, 6.45, 8.23], [0.98, 2.53, 12.73], [5.83, 6.3, 5.34], [6.06, 12.77, 10.11], [6.35, 13.65, 13.76], [9.34, 10.13, 2.0], [5.32, 11.74, 5.82], [1.9, 1.96, 1.99], [6.22, 8.93, 7.6], [4.86, 13.8, 2.45], [2.84, 13.05, 11.9], [12.59, 10.64, 6.08], [9.79, 13.49, 1.65], [1.03, 1.1, 9.58], [5.57, 3.44, 9.91], [10.59, 13.25, 7.47], [12.06, 4.32, 13.34], [7.41, 9.63, 11.16], [8.88, 4.25, 5.2], [12.58, 1.87, 8.03], [14.15, 12.01, 9.88], [1.94, 5.07, 4.61], [12.84, 0.89, 0.68], [11.81, 0.89, 11.18], [5.04, 1.88, 11.63], [5.21, 1.03, 7.2], [8.57, 6.58, 1.98], [12.87, 11.67, 2.29], [8.06, 0.03, 4.79], [1.94, 8.95, 1.76], [2.74, 12.5, 7.85], [8.74, 10.48, 5.61], [7.99, 5.56, 12.65], [10.91, 5.15, 10.08], [12.37, 0.42, 4.53], [4.67, 10.69, 14.17], [0.38, 8.84, 8.35], [13.98, 6.23, 10.86], [12.62, 12.03, 13.21], [5.77, 9.35, 3.22], [8.52, 1.55, 8.55], [1.39, 1.6, 5.81], [1.0, 5.85, 0.41], [10.18, 8.89, 8.52], [12.43, 4.39, 2.75], [5.13, 6.6, 0.69], [1.45, 12.02, 4.48], [9.22, 1.88, 13.7], [2.78, 8.8, 5.58], [0.68, 9.23, 12.54], [0.39, 4.68, 8.08], [5.44, 2.83, 0.65]]}}, "density": {"method": "The volume that VASP's r²SCAN+rVV10 gave after the learned potential's quench.", "known_error": "It was about 4% under the measured density in 32 chalcogenide glasses and films.", "g_per_cm3": 5.3}, "thermal_conductivity": {"method": "Calculated by the harmonic theory of Allen and Feldman, in r²SCAN+rVV10 without spin, by our plane-wave PAW DFT code. That relaxed the cell's atoms again at its volume, to 0.003 eV/Å, and found its force constants by perturbation theory, at 300 eV and Γ. They were interpolated to 4×4×4 wavevectors. The long-ranged forces of the Born charges are left out in this cell, where the filled and empty levels at that k-point, which may be a defect's, lie within 0.5 eV, and the levels there are smeared by 0.05 eV. A mode's diffusivity sums its couplings to the others by the heat flux, and we gave that sum's delta function a Gaussian's standard deviation of 0.34 meV, which is four spacings of the lower half of the modes. The modes have Bose–Einstein statistics, and the structure is frozen at every temperature. Anharmonicity, the long free paths of sound waves, any electrons' heat and a film's interfaces are left out.", "known_error": "It usually reads low, and it failed its check on changes. For about 35 chalcogenide glasses and films at room temperature, it gave a median of about 0.75 of the measured value, and 0.6 to 1.15 for eight in ten. Most bulk selenides read about 0.7, as did Ge₂Sb₂Te₅, the best-measured film, while one laboratory's films and two Te-rich glasses mostly read high. It followed the changes among bulk Ge–Ga–Se glasses, but among like tellurides it did worse than assuming none. Other temperatures are unchecked, and many such glasses soften or crystallise below 600 K.", "cautions": ["Some of these results are doubtful; see the notes after them."], "at_300_k_w_per_m_k": 0.184, "along_x_y_and_z_at_300_k_w_per_m_k": [0.204, 0.17, 0.178], "by_temperature_w_per_m_k": {"100 K": 0.164, "150 K": 0.175, "200 K": 0.18, "250 K": 0.183, "300 K": 0.184, "400 K": 0.186, "500 K": 0.186, "600 K": 0.187}, "notes_on_the_results": {"cautions": ["In this cell, some interpolated modes away from Γ are imaginary, and are left out."]}}, "notes_on_the_results": {"remarks": ["3 of the 6 melts showed Bragg peaks at first, and ended amorphous only when cooled again, faster."]}, "run_times": ["r²SCAN+rVV10 relaxation, perturbation theory and Allen–Feldman sums in our DFT code (100 atoms): 889 s on 16 vCPUs (AMD EPYC)."]}